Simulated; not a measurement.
{"formula": "V12CuGe3", "space_group": "Pmmm", "property": "magnetic moments under pressure", "method": {"name": "r²SCAN, from cells of slightly less and more volume with the shape and atoms relaxed, at 0 K", "program": "dft", "known_error": "In our tests of r²SCAN on three strongly magnetic metals, the net moment's fall with pressure was within 12% of the measured one in two of them, but three times too small in YFe₂, and in 29 crystals whose d ln m/d ln V was 1 or more, another meta-GGA found no magnetic order in half, and typically differed by a factor of two in the rest."}, "notes": ["The remaining notes are on the crystal's structure and ground state.", "r²SCAN can give a metal moments that are too large, or that the real one lacks, and can choose the wrong order."], "caution": "The crystal's structure or ground state is in some doubt; see the notes after the results.", "structure": {"cell": {"a": 4.746, "b": 4.73, "c": 9.485}, "sites": [["V", "2m", 0, 0.2525, 0], ["V", "2n", 0, 0.2508, 0.5], ["V", "2s", 0.5, 0, 0.1214], ["V", "2s", 0.5, 0, 0.3699], ["V", "4x", 0.2516, 0.5, 0.2513], ["Cu", "1f", 0.5, 0.5, 0], ["Ge", "1h", 0.5, 0.5, 0.5], ["Ge", "2q", 0, 0, 0.2523]], "relaxed_in": "r²SCAN", "starting_structure": "a calculated one from the Alexandria database"}, "values": {"log_moment_slope_with_log_volume": 8.26, "hydrostatic_bulk_modulus_GPa": 165}, "ground_state": {"method": "r²SCAN", "program": "dft", "energy_above_hull_meV_per_atom": 24, "magnetic_order": "antiferromagnetic"}, "notes_on_the_results": {"notes": ["With 2% less and more volume (steps of 0.02 in ln V), and the shape and atoms relaxed, in the same magnetic order, the pressure changes by +3.49 and −3.10 GPa, which is a bulk modulus of 165 GPa. Each 1% of volume changes a by 0.36%, b by 0.31% and c by 0.33%.", "The integral of the spin density's size, which is 0.50 μB per atom, changes by −15.83% when squeezed and by +17.23% when stretched, so d ln m/d ln V is 8.26.", "The remaining notes are on the crystal's structure and ground state.", "In its magnetic order, a distortion shifts atoms by up to 0.05 Å, which is averaged out in the structure that is given."]}, "run_times": {"this_property": ["r²SCAN relaxation in a fixed cell, 7 runs (16 atoms, 448 k-points, spin-polarised): from 3.0 min (3 steps) to 6.4 min (5 steps) on 16 vCPUs (Intel Xeon), summing to 33 min."]}}